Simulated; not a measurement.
{"film": "amorphous In–Zn oxide (In:Zn = 1:1)", "defect": "one added H", "method": "Plane-wave PAW DFT in VASP 6.6.1, with the potentials In_d, Ga_d_GW, Zn, O and H, at 450 eV, in a periodic amorphous cell of about 72 metal atoms, made self-consistent at the one k-point (¼, ¼, ¼). Each run begins with a rough one in PBEsol, which in a charged cell gives a BRMIX warning, as it starts from neutral atoms. Every run is a single point at a structure that r²SCAN relaxed in our DFT code, in a cell that a learned potential had quenched. A defect's structure is a minimum from a search about one site. It needn't be the lowest there, nor its charge the stable one. The cell has one defect for about 100 O, and a uniform background cancels any charge. Its O are matched to the perfect film's by the least movement, which also names any vacant site, and a distance from the defect is from the nearest of that site and its H. r²SCAN and LAK are meta-GGAs, and HSE06 is a screened hybrid. A shift is a core electron's binding energy, as XPS sees it, less its element's mean in the perfect cell. An initial-state shift has no hole, and is that of the depth of r²SCAN's 1s level, for the metals too. A shift with the hole comes from the cost in total energy of taking an electron from one atom's O 1s, In 3d, Ga 2p or Zn 2p shell and out of the cell, while the valence electrons relax, without spin, and the atoms and the other core electrons are held. That cost less the 1s level's depth is set against its mean over eight O, or two atoms of that metal, drawn at random from the perfect cell, and the difference is added to the initial-state shift. A defect's cell is aligned with the perfect one on the levels of the half of the atoms that lie furthest from the defect. The atoms described are any hydroxyl's O, the nearest metal to any H on metal and, where electrons are trapped, the nearby metal or pair of metals whose spheres gain most s electrons in r²SCAN. Beside an H, those must also match the metals that hold the electrons in our DFT code. If that leaves no O or no metal, the most changed one is added, which is that within 4 Å whose 1s level the defect moves most, up or down. In, Ga and Zn count as bonded to O within 2.65, 2.35 and 2.5 Å, and to H within 2.45, 2.2 and 2.25, and H to O within 1.3.", "film's_making": "The film is modelled by 7 cubic, periodic and stoichiometric cells of 162 atoms, with no surface and no hydrogen of their own. A learned potential cooled each from a melt, at 10 K/ps from 1,900 to 700 K, at no pressure. 5 more of this film's cells were dropped for beginning to crystallise. r²SCAN relaxed the cells to zero pressure, though a cube keeps a shear stress of about 1 GPa, and aged them: it put a vacancy (neutral, and +2) or a proton at each O, or a hydride beside each metal atom, relaxed, undid that and relaxed again, and kept any form that was over 0.04 eV lower with no O–O or metal–metal bond. A wider search can still find lower ones. A sputtered or ALD film isn't made so, and its structure may differ.", "known_errors": "An initial-state shift can have the wrong sign beside a defect: in our first 450 or so defects, r²SCAN's hole added 0.4 to 1.0 eV at a hydroxyl, and took 0.3 to 1.0 eV from a metal with trapped electrons, 0.2 ± 0.1 from a hydride's metal and 0.1 ± 0.2 from an O beside a vacancy. Beside a charged defect that was alone, with no free carriers, the shifts would be roughly 0.2 eV higher for each positive charge and lower for each negative one, which can be 100% of them, and that isn't added. The few drawn atoms leave the zero of the shifts with a hole unsure by about 0.04 eV, or 8% of a shift of 0.5 eV. In five defects' cells, a cutoff of 600 eV or four k-points moved r²SCAN's shifts by at most 0.01 eV, or 2% of their mean size. Between gases, such shifts were within about 5% of those of PySCF with all electrons, though each metal had only two or three gases. No larger cell was tried, and no second code has repeated a film.", "lab_check": "Against hydroxyls' measured O 1s shifts in eight crystalline hydroxides and oxyhydroxides, r²SCAN's were 14% (0.16 eV) off on average, mostly too small, which passes our bar of 25%. LAK's and HSE06's were 12% off. In amorphous InGaZnO₄, ZnGa₂O₄ and ZnAl₂O₄, seven separations of O 1s from a metal's line, less the same in that metal's own oxide, were 92% (0.23 eV) off in r²SCAN, which misses that bar, though the sources themselves scatter by 0.1 to 0.3 eV. The shifts of metal–metal bonds in GaSe and InSe had the right sign and were 33% too small, but are too few for a test. No shift at a vacancy or a hydride was checked.", "series": "XPS shifts: added H atoms in amorphous In–Zn oxide (In:Zn = 1:1)", "cell": {"name": "cell 5, site 97", "atoms_with_no_defect": "In36 Zn36 O90", "side_Å": 12.79, "film's_density_g/cm³": 6.32}, "charge": "−1", "hydrogen_is": "a hydroxyl", "atoms_within_4_Å_of_the_defect_or_described_below,_by_their_numbers_in_this_cell,_xyz_in_Å": "H 162: 0.00 0.00 0.00; O 122: -0.07 0.38 0.94; O 132: 0.09 -0.78 -1.37; In 1: -1.80 -0.90 1.48; In 21: 2.11 -1.20 -0.68; O 141: -0.51 2.36 -1.05; In 19: -1.39 2.13 0.94; Zn 47: 1.44 2.32 -0.70; O 144: -2.80 0.67 0.12; In 15: -0.14 0.82 -2.78; Zn 53: -1.04 -2.45 -1.61; O 126: 1.46 -2.85 0.50; O 109: -1.82 -2.67 0.35; In 23: 0.14 0.49 3.30; O 97: 2.37 2.23 1.01; O 78: -0.56 -1.52 3.02; O 106: -1.92 0.95 2.74; O 88: 1.99 1.45 -2.47; O 161: 2.10 -0.36 3.15; O 81: 3.56 -1.25 1.12; In 18: 3.43 0.67 1.94; In 28: 3.96 0.42 -1.98", "about_this_form": ["A wider search in r²SCAN has since found a lower form at this site and charge.", "In r²SCAN this form's highest filled level lies over the conduction edge or within 0.3 eV of it, so in a larger cell the band may take its electrons.", "Its H is bonded as at charge +1, and metals nearby trap the two further electrons. Except in Ga-rich films with no In, such forms nearly always lie over their site's form at +1 in HSE06, even with the Fermi level at the conduction edge."], "atoms": [{"line": "O 1s of atom 122", "is": "a hydroxyl's O", "neighbours_(and_how_many_O_each_metal_has)": "In at 2.20 Å (6 O), In at 2.22 Å (6 O), In at 2.37 Å (6 O); H at 1.020 Å", "from_the_defect_Å": 1.02, "in_the_perfect_film": "In at 2.21 Å (6 O), In at 2.21 Å (6 O), In at 2.29 Å (6 O), In at 2.30 Å (6 O)", "moved_from_there_Å": 0.29, "initial-state_shift_in_r²SCAN_eV": 0.37, "of_which_the_change_from_the_perfect_film_eV": 0.55, "shift_with_the_hole_eV": {"r²SCAN": 0.89, "LAK": 1.02, "HSE06": 0.9}}, {"line": "In 3d of atom 21", "is": "a metal with a share of the trapped electrons", "neighbours": "O at 2.13, 2.18, 2.18 and 2.31 Å; nearest metal In at 2.78 Å", "from_the_defect_Å": 2.52, "in_the_perfect_film": "O at 2.10, 2.14, 2.21, 2.29, 2.29 and 2.32 Å; nearest metal In at 3.23 Å", "moved_from_there_Å": 0.8, "s_electrons_gained_in_r²SCAN": 0.16, "initial-state_shift_in_r²SCAN_eV": 0.29, "of_which_the_change_from_the_perfect_film_eV": 0.39, "shift_with_the_hole_eV": {"r²SCAN": -0.34, "LAK": -0.44, "HSE06": -0.45}}, {"line": "In 3d of atom 28", "is": "a metal with a share of the trapped electrons", "neighbours": "O at 2.17, 2.18, 2.28, 2.31 and 2.44 Å; nearest metal In at 2.78 Å", "from_the_defect_Å": 4.45, "in_the_perfect_film": "O at 2.13, 2.21, 2.22, 2.24, 2.28 and 2.29 Å; nearest metal Zn at 2.93 Å", "moved_from_there_Å": 0.18, "s_electrons_gained_in_r²SCAN": 0.12, "initial-state_shift_in_r²SCAN_eV": 0.31, "of_which_the_change_from_the_perfect_film_eV": 0.08, "shift_with_the_hole_eV": {"r²SCAN": -0.3, "LAK": -0.37, "HSE06": -0.42}}], "other_atoms_within_4_Å": {"columns": "the atom (and its neighbours), its distance from the defect in Å, its initial-state shift in r²SCAN, and the change in that from the perfect film, in eV", "rows": ["O 132 (In2Zn) 1.58 -0.14 0.58", "In 1 (6 O) 2.50 -0.01 -0.11", "O 141 (In3Zn) 2.63 0.30 0.16", "In 19 (6 O) 2.72 0.56 0.06", "Zn 47 (4 O) 2.82 0.41 0.39", "O 144 (In3Zn) 2.88 0.07 0.06", "In 15 (6 O) 2.90 -0.19 0.10", "Zn 53 (4 O, was 5 O) 3.11 -0.02 0.24", "O 126 (In4) 3.24 0.08 -0.05", "O 109 (In2Zn2) 3.25 0.35 0.07", "In 23 (6 O) 3.34 -0.16 -0.14", "O 97 (In2Zn2) 3.41 0.04 0.19", "O 78 (In3, was In4) 3.43 -0.60 -0.17", "O 106 (In3Zn) 3.48 0.03 0.12", "O 88 (In3Zn) 3.49 -0.07 -0.15", "O 161 (In4) 3.80 0.16 -0.35", "O 81 (In3Zn) 3.94 0.17 -0.16", "In 18 (4 O) 4.00 0.38 -0.03"]}, "initial-state_shifts_in_r²SCAN_of_the_cell's_89_O_other_than_a_hydroxyl's": {"mean_change_from_the_perfect_film_of_the_11_within_4_Å_eV": 0.03, "greatest_eV": {"here": 0.77, "at_the_same_sites_in_the_perfect_film": 0.54}, "number_over_+0.8_eV": {"here": 0, "at_the_same_sites_in_the_perfect_film": 0}}, "rough_addition_to_the_shifts_beside_the_defect_if_it_were_alone,_with_no_background_or_free_carriers,_as_a_point_charge_in_the_film's_calculated_static_permittivity_eV": -0.18, "mean_seconds_for_one_hole_on_16_vCPUs,_with_the_last_two_starting_from_r²SCAN's_orbitals": {"the start in PBEsol": 210, "r²SCAN": 458, "LAK": 459, "HSE06": 2223}, "run_times": ["r²SCAN ground state, with core levels and field gradients, in VASP, 2 runs (162 to 163 atoms): 468 to 1,143 s each on 16 vCPUs (AMD EPYC).", "single points with a core hole in r²SCAN, then LAK, then HSE06, in VASP, 3 runs (163 atoms): 2,470 to 4,242 s each on 16 vCPUs (AMD EPYC).", "LAK ground state, with core levels and field gradients, in VASP (163 atoms): 760 s on 16 vCPUs (AMD EPYC).", "HSE06 ground state, with core levels and field gradients, in VASP (163 atoms): 3,102 s on 16 vCPUs (AMD EPYC)."]}